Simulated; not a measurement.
{"formula": "K2ZnGe2O6", "space_group": "C222_1", "property": "electronic permittivity and Born charges", "method": {"name": "HSE06 perturbation theory, with the ions held, on the structure from r²SCAN", "program": "dft", "known_error": "In our tests of HSE06 on 19 crystals without moments, the electronic permittivity was typically 2% from the measured one, and at worst 35% too low."}, "notes": ["Those differ slightly, which adds to the error of any difference between the runs, and can by itself fail a check.", "The indices and the reflectance, at normal incidence, hold well below the gap and above the vibrations, and the polarisability is by Clausius and Mossotti's relation. A single permittivity is a mean over directions, and the single index and the reflectance follow from the mean electronic permittivity. The principal indices are listed lowest first, and the birefringence is their spread.", "Tensors have x along a and y in the plane of a and b, and a Born tensor is that of the atom at its site's listed position, with a row for each direction of the field. An element's sites are numbered in the structure's order.", "The structure's stability wasn't tested in HSE06.", "The remaining notes are on the crystal's structure and ground state.", "The gap in r²SCAN is typically 20 to 30% too narrow, by our tests."], "caution": "Some of these results are doubtful; see the notes after them.", "structure": {"cell": {"a": 6.376, "b": 9.806, "c": 10.825}, "sites": [["K", "8c", 0.111, 0.1739, 0.0764], ["Zn", "4b", 0, 0.7989, 0.25], ["Ge", "8c", 0.1596, 0.4907, 0.8606], ["O", "4a", 0.5057, 0, 0], ["O", "4b", 0, 0.426, 0.25], ["O", "8c", 0.1199, 0.0918, 0.6178], ["O", "8c", 0.2121, 0.3232, 0.8224]], "relaxed_in": "r²SCAN", "starting_structure": "a calculated one from the Materials Project"}, "values": {"electronic_permittivity": 2.69, "refractive_index": 1.64, "principal_refractive_indices": [1.621, 1.649, 1.652], "birefringence": 0.03, "reflectance_below_the_gap": 0.059, "electronic_polarisability_Å3_per_formula_unit": 14.6, "electronic_permittivity_tensor": [[2.63, 0, 0], [0, 2.72, 0], [0, 0, 2.73]], "born_charges_e": [{"site": "K", "mean": 1.21, "tensor": [[1.24, 0.09, 0.09], [0.11, 1.16, 0], [0.04, 0.03, 1.22]]}, {"site": "Zn", "mean": 2.07, "tensor": [[1.96, 0, 0.46], [0, 2.39, 0], [-0.03, 0, 1.85]]}, {"site": "Ge", "mean": 3.03, "tensor": [[2.76, 0.11, 0.47], [0.18, 2.9, 0.2], [-0.08, -0.11, 3.44]]}, {"site": "O1", "mean": -1.83, "tensor": [[-1.48, 0, 0], [0, -1.19, -0.17], [0, -0.13, -2.81]]}, {"site": "O2", "mean": -1.76, "tensor": [[-1.77, 0, 0.93], [0, -1.39, 0], [0.9, 0, -2.12]]}, {"site": "O3", "mean": -1.79, "tensor": [[-1.88, 0.57, 0.18], [0.57, -1.84, -0.2], [0.18, -0.22, -1.63]]}, {"site": "O4", "mean": -1.69, "tensor": [[-1.48, -0.18, -0.15], [-0.17, -2.12, -0.35], [-0.16, -0.33, -1.49]]}]}, "ground_state": {"method": "r²SCAN", "program": "dft", "energy_above_hull_meV_per_atom": 0, "magnetic_order": "none"}, "notes_on_the_results": {"notes": ["The field's k-mesh was a little too coarse. So HSE06's response is corrected by two thirds of the change that r²SCAN shows from that mesh to a converged one, since HSE06's electronic permittivity changed by about that share in our tests. Uncorrected, the mean electronic permittivity is 2.68."]}, "run_times": {"this_property": ["HSE06 single point (22 atoms, 8 k-points): 16 s on 16 vCPUs (AMD EPYC).", "HSE06 DFPT permittivity and Born charges with their ground state (22 atoms, 8 k-points): 9.9 min on 16 vCPUs (AMD EPYC).", "r²SCAN DFPT permittivity and Born charges with their ground state (22 atoms, 8 k-points): 2.5 min on 4 vCPUs (AMD EPYC).", "r²SCAN DFPT permittivity and Born charges with their ground state (22 atoms, 32 k-points, further k-points of its own for the field's response): 32 s on 16 vCPUs (AMD EPYC).", "Together these used 3.0 vCPU-hours."]}}